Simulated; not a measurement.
{"formula": "ZnAl2O4", "space_group": "Fd-3m", "property": "the electronic and static permittivities, Born charges and optical vibrations at Γ", "method": {"name": "the dielectric response, starting from the crystal as relaxed in HSE06", "program": "our DFT code", "run_in": "HSE06", "as_run": ["Our DFT code calculated the response to a field and the vibrations at Γ by perturbation theory in HSE06, for the relaxed crystal."], "by_quantity": ["birefringence: HSE06, of the electrons alone, at long wavelengths; in size", "refractive index: HSE06, of the electrons alone, at long wavelengths"], "in_general": "Perturbation theory gives the electronic permittivity and, except in most magnets, the Born charges. Where it can't take the ground state's functional, another stands in. Harmonic vibrations give the ions' part. Against measurements, r²SCAN's electronic permittivity was typically 5% off (HSE06's 2%), at worst 31% high or 66% low, and the top frequency 3%. Across 120 crystals, r²SCAN's static permittivity was typically 4% off below 20, and 21% above. Our DFT code gives the electrons' response and force constants. A repeat uses VASP. Our own scripts take slopes where runs give only forces or Berry phases, impose symmetry and sum rules, find the modes, and apply Gonze and Lee's formulas."}, "notes": ["Our DFT code calculated the response to a field and the vibrations at Γ by perturbation theory in HSE06, for the relaxed crystal."], "structure": {"origin_choice": 2, "cell": {"a": 8.081}, "sites": [["Zn", "8a", 0.125, 0.125, 0.125], ["Al", "16d", 0.5, 0.5, 0.5], ["O", "32e", 0.2643, 0.2643, 0.2643]], "relaxed_in": "HSE06", "starting_structure": "a measured one from the Crystallography Open Database"}, "values": {"electronic_permittivity": 3.13, "static_permittivity": 8.6, "refractive_index": 1.771, "birefringence": 0, "lowest_optical_vibration_at_Γ_in_cm⁻¹": 195, "highest_vibration_at_Γ_without_the_longitudinal_shift_in_cm⁻¹": 785, "highest_vibration_at_Γ_with_the_longitudinal_shift_in_cm⁻¹": 837}, "notes_on_the_results": {"notes": ["Electronic permittivity ε∞, with the ions held: 3.13. Well below the gap and above the vibrations, the mean gives a refractive index of 1.771.", "Born charges in e, as means over directions: Zn +2.11, Al +2.92, O −1.99 (principal values −2.23, −1.86 and −1.86).", "Static permittivity, with the ions free and the cell held: 8.59. Of the 5.46 that the ions add to the mean, 3.43 comes from the vibration at 479 cm⁻¹ (kinetic energy 62% Al and 35% O), 0.83 from that at 221 cm⁻¹ (56% Zn, 22% Al and 22% O) and 0.62 from that at 549 cm⁻¹ (52% O and 43% Al). The polar vibrations' mean frequency, weighted by what each adds and taken over inverse squares, is 393 cm⁻¹.", "Optical vibrations at Γ, without the longitudinal shift, in cm⁻¹: 195 (×3), 221* (×3), 260 (×3), 358 (×3), 395 (×2), 421 (×2), 468 (×3), 479* (×3), 507 (×3), 549* (×3), 606 (×2), 658* (×3), 663 (×3), 669, 772, 785. Those marked * are infrared-active. The lowest one's kinetic energy is 94% Zn, and the highest one's 100% O. With the field that a long polar wave brings, the highest frequency in any direction is 837 cm⁻¹, and that vibration's kinetic energy is 56% O and 42% Al."]}, "run_times": {"this_calculation": ["Our DFT code, HSE06 DFPT Γ-point phonons with their ground state (14 atoms, 4×4×4 k-mesh): 2.9 min on 16 vCPUs (AMD EPYC).", "Our DFT code, HSE06 single point (14 atoms, 3×3×3 k-mesh): 14 s on 16 vCPUs (AMD EPYC).", "Our DFT code, HSE06 DFPT permittivity and Born charges with their ground state (14 atoms, 3×3×3 k-mesh): 40 s on 16 vCPUs (AMD EPYC).", "Together these used 61 vCPU-minutes."]}}